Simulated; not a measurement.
{"formula": "Ag3Sn", "space_group": "Pmmn", "property": "a calculation that gave no result", "of": {"calculation": "a search for hops corrected by DFT", "settings": {"ion": "Ag", "by": "interstitial", "directions": 3}}, "method": {"name": "a search for hops corrected by DFT, for the crystal as relaxed in r²SCAN", "program": "UPET 0.3.1, and the DFT code"}, "notes": ["The remaining notes are on the crystal's structure and ground state.", "r²SCAN puts grey tin, the reference for Sn, about 0.1 eV per atom too far below white tin, the metal (against the real difference in Mehl et al., arXiv:2010.07168). So a metal's formation energy can be about 0.1 eV too high for each Sn atom, as our fit to measured intermetallics also finds, with a wide scatter. That changes its energy above the hull only where elemental Sn is a competing phase."], "structure": {"origin_choice": 2, "cell": {"a": 4.801, "b": 6.005, "c": 5.219}, "sites": [["Ag", "2a", 0.25, 0.25, 0.1731], ["Ag", "4e", 0.25, 0.0004, 0.6623], ["Sn", "2b", 0.25, 0.75, 0.1679]], "relaxed_in": "r²SCAN", "starting_structure": "a measured one from the Crystallography Open Database"}, "ground_state": {"method": "r²SCAN", "program": "dft", "energy_above_hull_meV_per_atom": 19, "magnetic_order": "none"}, "notes_on_the_results": {"notes": ["No barrier is given for interstitial Ag in all three directions, since what the learned potential takes for a saddle is, in DFT, lower than the place that it leads from, so the true saddle wasn't found. The search ran in the learned potential PET-MAD, in a supercell of 64 atoms that repeats every 11.3 Å, with the crystal's lattice held. The interstitial is neutral, since the crystal is a metal. As the potential relaxes it, without DFT, the interstitial can rest in several forms. Form A is at (0.51, 0.04, 0.11), with 6 Ag at 2.55 to 2.97 Å and 2 Sn at 2.60 Å. Form B, which is 0.03 eV higher, is a pair of Ag atoms 2.55 Å apart that share one Ag1 site. Form C, which is 0.04 eV higher, is a pair of Ag atoms 2.55 Å apart that share one Ag2 site. Form D, which is 0.10 eV lower, is a pair of Ag atoms 2.54 Å apart that share one Ag1 site. In r²SCAN, with the potential's correction for the cell's size, form D is the lowest, and form A is 0.12 eV higher, form B is 0.16 eV higher and form C is 0.18 eV higher. Energies are counted from the interstitial's lowest form, and the potential's values, with the same correction for the cell's size, are in brackets. Those, and the lengths of the hops, come from structures that the potential relaxed and DFT didn't. The interstitial's hops calculated in r²SCAN are one from form D to form C, in which 3 atoms move together, by 1.51, 1.45 and 0.93 Å, with its saddle at 0.01 eV (0.13); one from form B to form C, in which 3 atoms move together, by 1.71, 1.45 and 1.43 Å, at 0.01 eV (0.13); one from form D to form C, in which 3 atoms move together, by 1.75, 1.45 and 0.93 Å, at 0.03 eV (0.13); one from form D to form B, in which 2 atoms move together, by 1.23 and 1.05 Å, at 0.12 eV (0.14); one from form B to form C, in which 3 atoms move together, by 1.43, 1.11 and 1.03 Å, at 0.12 eV (0.13); one from form A to form B, of 1.13 Å, at 0.16 eV (0.14); one from form C to form C, in which 3 atoms move together, by 1.45, 1.45 and 0.76 Å, at 0.19 eV (0.14); one from form B to form C, in which 3 atoms move together, by 1.33, 1.13 and 1.11 Å, at 0.20 eV (0.21); one from form A to form A, of 1.23 Å, at 0.20 eV (0.22). For the form that is 0.12 eV higher, the form that is 0.18 eV higher, the lowest interstitial, the saddle at 0.16 eV, the saddle at 0.20 eV, the saddle at 0.20 eV, the saddle at 0.12 eV, the saddle at 0.19 eV and the saddle at 0.01 eV, DFT's energy is that of a structure which the potential relaxed and DFT didn't. The potential's own energies, on structures that it relaxed and DFT didn't, give 0.21 eV. Taken as they stand, DFT's give a path in all three directions at 0.20 eV, which includes +0.14 eV for the cell's size, from structures that the potential relaxed and DFT didn't. That figure fails a check, so it may be far off, and doesn't count as a value. In the supercell the potential has 0.06 eV for the saddle that limits its own easiest path, and on the same structures, with no atom moved, a second potential, PET-OMat, has 0.05 eV."]}, "run_times": {"this_calculation": ["The learned potential PET-MAD, relaxations and nudged elastic bands for an interstitial's hops (65 atoms, at least 14 paths, minima and saddles relaxed again with 257 atoms): 16 min on 16 vCPUs (Intel Xeon).", "The learned potential PET-MAD, finite-difference Hessian to precondition DFT's steps, 13 runs (65 atoms): 31 to 54 s each on 4 vCPUs (AMD EPYC), summing to 9.1 min.", "r²SCAN single point, 17 runs (65 atoms, 45 k-points): 87 s to 5.3 min each on 16 vCPUs, summing to 40 min.", "Together these used 15 vCPU-hours."]}}